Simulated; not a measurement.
{"formula": "Nb3B2", "space_group": "P4/mbm", "property": "dilute substitutional solute", "of": {"solute": "Hf", "on_the_site_of": "Nb"}, "method": {"name": "r²SCAN supercell, relaxed in a fixed cell and corrected for its strain", "program": "dft", "known_error": "In pure non-magnetic metals, plain r²SCAN missed 22 measured heats of solution by 0.13 eV on average and up to 0.5, 32 changes of volume by 0.6 Å³ and up to 3.8, with transition metals' the worst, and 18 bindings with a vacancy by 0.07 eV and up to 0.2, and all three heats at saturation were 0.3 to 0.7 eV too high; no compound was checked."}, "notes": ["One atom of Hf took the place of one of Nb in a supercell of 60 atoms that repeats every 9.4 Å, and the atoms were relaxed in the fixed cell. Each of two unlike sites was calculated.", "No site between the atoms was calculated. Each relaxation kept its starting symmetry, so a lower form with less would have been missed. Zero-point motion and the entropy of vibrations are left out.", "An element's sites are numbered in the order in which the structure lists them."], "values": {"replaces": "Nb", "site": ["Nb", "4h", 0.1784, 0.6784, 0.5], "heat_of_solution_from_its_element_eV": 0.15, "chemical_potential_of_the_replaced_atom_for_that_heat_from_its_element_eV": -0.16, "heat_of_solution_at_saturation_eV": 0.19, "change_of_volume_Å3_per_solute_atom": 2.5}, "structure": {"cell": {"a": 6.206, "c": 3.296}, "sites": [["Nb", "2a", 0, 0, 0], ["Nb", "4h", 0.1784, 0.6784, 0.5], ["B", "4g", 0.3946, 0.8946, 0]], "relaxed_in": "r²SCAN", "starting_structure": "a calculated one from the Materials Project"}, "ground_state": {"method": "r²SCAN", "program": "dft", "energy_above_hull_meV_per_atom": 0, "magnetic_order": "none"}, "notes_on_the_results": {"notes": ["Its heat of solution on Nb2 is 0.15 eV, counted from hcp Hf (space group P6_3/mmc). That is for the growth of the host that favours the solute most, with a chemical potential, counted from the element at 0 K, of −0.16 eV for Nb, in equilibrium with solid NbB from the Materials Project. It would be 0.33 eV on Nb1. At saturation the heat on Nb2 is 0.19 eV, with chemical potentials, counted from the elements at 0 K, of 0.00 eV for Hf and −0.12 eV for Nb, in equilibrium with elemental Hf and solid HfB₂ from the Materials Project. The higher that is, the less dissolves there. The other elements' sites weren't calculated, and may be cheaper.", "Relaxing moves the nearest atoms: 6 B by 0.02 Å outwards on average; 4 Nb by 0.02 Å outwards on average. By the cell's stress and the host's bulk modulus, each atom of Hf would swell the crystal by 2.5 Å³, or 20% of a mean atom's volume. No moment was put on the solute."]}, "run_times": {"this_property": ["Choice of a supercell: 2 s on 16 vCPUs (AMD EPYC).", "r²SCAN single point, 7 runs: from 25 s (10 atoms, 1,080 k-points) to 4.2 min (60 atoms, 180 k-points) on 16 vCPUs (AMD EPYC), summing to 11 min.", "r²SCAN relaxation in a fixed cell, 4 runs (60 atoms, 24 k-points): from 44 s (5 steps) to 74 s (4 steps) on 16 vCPUs (AMD EPYC), summing to 3.9 min.", "Together these used 3.9 vCPU-hours.", "Its runs, timed or not, include those on the perfect crystal, but not any shared ones behind its elements' energies and its competing phases."]}}